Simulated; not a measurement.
{"formula": "MgCdS2", "space_group": "Pna2_1", "property": "piezoelectric response", "method": {"name": "r²SCAN, from the Berry phases and stresses of strained cells, the Born charges and the vibrations at Γ, at 0 K", "program": "dft", "known_error": "In our tests of r²SCAN on three crystals like wurtzite, d₃₃ was 2 to 20% from the measured one, and a soft crystal's coefficients, or those whose electrons' and atoms' parts largely cancel, can be much further off."}, "notes": ["The coefficients are the independent ones of one domain, in Voigt's notation, with x along a and y in the plane of a and b. e is for a held strain, and d for a free crystal. Both change sign in the inverted crystal.", "The remaining notes are on the crystal's structure and ground state.", "The gap in r²SCAN is typically 20 to 30% too narrow, by our tests."], "structure": {"cell": {"a": 7.085, "b": 8.175, "c": 6.623}, "sites": [["Mg", "4a", 0.0823, 0.1255, 0], ["Cd", "4a", 0.0853, 0.6244, 0.0002], ["S", "4a", 0.0766, 0.1184, 0.37], ["S", "4a", 0.0893, 0.6317, 0.3858]], "relaxed_in": "r²SCAN", "starting_structure": "a calculated one from the Alexandria database"}, "values": {"largest_longitudinal_e_C_per_m2": 0.49, "largest_longitudinal_d_pC_per_N": 10.0, "largest_shear_d_pC_per_N": 14.3, "size_of_hydrostatic_d_pC_per_N": 0.0, "largest_longitudinal_g_mV_m_per_N": 130, "largest_thickness_coupling_k2_percent": 3.6, "largest_shear_thickness_coupling_k2_percent": 6.5, "largest_clamped_film_e31f_C_per_m2": 0.48, "largest_harvesting_figure_GPa": 3.2, "e_C_per_m2": {"e15": -0.2, "e24": -0.2, "e31": -0.25, "e32": -0.24, "e33": 0.49}, "d_pC_per_N": {"d15": -12.1, "d24": -11.9, "d31": -5.1, "d32": -4.9, "d33": 10.0}, "elastic_constants_GPa": {"C11": 86.8, "C12": 50.4, "C13": 43.6, "C22": 86.5, "C23": 43.6, "C33": 93.1, "C44": 16.8, "C55": 16.7, "C66": 18.1}}, "ground_state": {"method": "r²SCAN", "program": "dft", "energy_above_hull_meV_per_atom": 11, "magnetic_order": "none"}, "notes_on_the_results": {"notes": ["The longitudinal e is largest in size along c, at +0.49 C/m². Of that, −0.53 comes from the electrons with the atoms held, and +1.02 from the atoms' shifts.", "A plate's most nearly longitudinal thickness vibration has a coupling k² of up to 3.6%, with the plate's normal along c. Along it, the static permittivity with the cell held is 7.9, and the stiffness against stretching is 93 GPa. A shear thickness vibration's k² is up to 6.5%, with the normal along (x, y, z) = (0.53, 0.00, 0.85). Its motion is along (x, y, z) = (0.88, 0.00, −0.47), with an e of 0.32 C/m² in size and a stiffness at zero field of 21.8 GPa. The static permittivity along that normal is 7.7.", "In a film that its substrate holds in the plane, the transverse coefficient e₃₁,f, which is the charge on its faces for a stretch in the plane, is up to 0.48 C/m² in size, with the film's normal along c. With that normal, e₃₁,f is −0.48 C/m² for any stretch in the plane. Of the −0.48, +0.52 comes from the electrons with the atoms held, and −1.00 from the atoms' shifts. The harvesting figure e₃₁,f²/ε is up to 3.2 GPa, with the normal along c, where the film's relative permittivity is 8.2.", "In size, the largest longitudinal d is 10.0 pC/N, along c. The largest voltage coefficient g of a plate with electrodes on its faces, which is d over the free crystal's permittivity, both along its normal, is 130 mV m/N, along c. The largest shear coefficient of any cut is 14.3 pC/N in size, with the field along (x, y, z) = (0.51, 0.00, 0.86), and the shear in a plane that contains the field. The hydrostatic coefficient, which is the polarisation that an equal pressure on all sides gives, is 0.0 pC/N in size. For a field along the polar axis, in whichever sense gives the larger result, the least of the three principal strain coefficients is −5.1 pC/N."]}, "run_times": {"this_property": ["r²SCAN DFPT Γ-point phonons, permittivity and Born charges with their ground state (16 atoms, 48 k-points, further k-points of its own for the field's response): 2.8 min on 16 vCPUs (Intel Xeon).", "r²SCAN single point with Berry-phase polarisation, 7 runs (16 atoms, 48 k-points): 21 to 31 s each on 4 vCPUs, summing to 2.9 min.", "Together these used 56 vCPU-minutes."]}}